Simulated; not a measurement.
{"material": "amorphous SiO₂/largely crystalline HfO₂ with an oxide layer of 75% Na and 25% In", "family": "dipole layers between amorphous silica and largely crystalline hafnia", "design": {"dopant": "In", "codopant": "Na", "share": 75}, "added_cations_1e14_per_cm2": {"In": 1.81, "Na": 5.44}, "method": "Learned potentials made this structure. NEP89 quenched the two films, and PET-MAD relaxed them, and then, with every mass set to 25 u, melted the middle of the stack at 5000 K, held it at 3200 K for 4.5 ps, cooled it to 1400 K in 9 ps and then to 100 K, and relaxed it. r²SCAN at 500 eV (PAW, Γ point, dipole correction) then relaxed it for up to 12 steps, towards 0.12 eV/Å. Atoms tagged 0 stayed where the potentials put them, and those tagged 2 moved as one body. The undoped stacks' and crystalline oxides' values were calculated beforehand in the DFT code, with the same PAW files. A threshold shift is the vacuum step of a blank, which is the same stack with a layer of HfO₂, less this stack's.", "check_against_measurements": "This method missed its check: for six elements, differences between mean shifts were 0.32 V off, where 0.25 was allowed and predicting no change gives 0.44. That supports a large change's direction, and not its size. The other quantities are unchecked. No measured shift was compared for In. No measured shift was compared for Na.", "limits": "There is no silicon channel, gate metal or fixed charge, and the layer was put at the interface by hand. The potentials have no explicit long-range electrostatics. PET-MAD's energies favour large dipoles more than r²SCAN's do, so it probably exaggerates differences between layers. The slab's free faces can set its gap. The melt's height is fixed by an assumed volume for each oxide, which the added thickness mostly repeats.", "note": "This is one small glass. Its step scatters from glass to glass by 0.6 to 1.2 V, depending on the layer, so only the mean of many is a prediction. A state's shares are as the DFT code divides it among the atoms, and another division would give other shares.", "zero_of_the_shifts": "The blank only adds HfO₂ to HfO₂, which should shift nothing, yet its vacuum step lies 0.26 ± 0.05 V from that of the stack with no layer, for an unknown cause. So the zero of these shifts is unsure by about that much, and those from the blank were mostly more negative than the measured ones.", "threshold_shift_of_all_cells_V": {"mean": -1.382, "standard_error": 0.087, "cells": 126, "mean_from_the_stack_with_no_layer": -1.115}, "r2SCAN": {"vacuum_step_hafnia_less_silica_eV": -1.162, "slab_gap_eV": 4.152, "highest_filled_state_shares": {"O": 0.92, "Si": 0.0, "Hf": 0.06, "Na": 0.01, "In": 0.0}, "lowest_empty_state_shares": {"O": 0.56, "Si": 0.05, "Hf": 0.1, "Na": 0.07, "In": 0.22}, "threshold_shift_V": 0.146, "largest_force_left_eV_per_angstrom": 0.094, "dopants": {"In": {"effective_coordination_number": 4.33, "oxygen_bond_angstrom": 2.09, "share_of_its_oxygens_on_Si": 0.78, "share_of_its_oxygens_on_Hf": 0.44}, "Na": {"effective_coordination_number": 4.78, "oxygen_bond_angstrom": 2.467, "share_of_its_oxygens_on_Si": 0.52, "share_of_its_oxygens_on_Hf": 0.65}}, "Si_O_Si_bridges": 42, "oxygens_on_one_Si": 12, "O_O_bonds": 0}, "structure_from_the_learned_potentials": {"cell_angstrom": [10.5, 10.5, 29.0], "elements": "O Si O O O Si Si Si Si O O Si O O O O Si O O O O O O Si O Si O O O O O Si O O O O Si O O Si O O Si O Si Si O O O Si Si Si Si O Si Si O Si O O O Si Si O O O O O O O O O O Hf O O O Hf Hf Hf O O O Hf O O O O Hf Hf Hf Hf O Hf Hf O O O O O Hf Hf O O O Hf Hf Hf O O O O O O O Hf O O O O O O O Hf O O Hf Hf Hf O O Hf O O O O Hf O O O O O O Hf Na O O Na In Na Na O O O Na Na O In", "tags": "10011101111111000001100011010111011110101011100001010001110100000111000122221112212121111111212211222121222122221112111221121212211122112211221211111111111111", "positions_angstrom": [[4.088, 1.189, 12.431], [4.524, 10.298, 6.163], [1.972, 4.996, 6.709], [3.398, 0.192, 10.042], [1.74, 5.085, 10.786], [1.294, 3.346, 15.01], [3.104, 3.962, 7.279], [1.762, 7.282, 13.725], [6.19, 8.47, 11.157], [1.004, 8.652, 10.445], [0.505, 6.24, 13.469], [0.885, 9.526, 11.812], [2.901, 2.711, 10.647], [7.288, 2.841, 10.775], [4.598, 0.019, 7.801], [3.506, 0.895, 5.5], [0.924, 6.164, 7.174], [7.426, 4.479, 6.556], [9.435, 8.549, 8.873], [9.644, 3.519, 11.629], [6.966, 9.681, 11.984], [1.912, 10.171, 7.105], [0.801, 6.593, 8.743], [9.848, 1.529, 6.507], [1.643, 8.715, 12.987], [8.222, 6.616, 11.408], [3.828, 8.836, 5.939], [8.42, 1.207, 12.465], [4.62, 3.964, 6.612], [2.177, 3.526, 13.673], [4.269, 5.013, 11.319], [10.497, 7.605, 9.704], [3.237, 8.404, 8.457], [7.752, 3.304, 13.543], [8.119, 6.895, 12.964], [3.144, 6.55, 13.294], [2.984, 1.187, 11.302], [7.57, 10.186, 7.756], [7.388, 5.285, 11.0], [2.565, 8.672, 6.983], [9.776, 9.534, 12.186], [9.697, 3.078, 6.914], [8.328, 2.784, 12.092], [5.204, 7.512, 11.993], [4.543, 6.096, 12.539], [2.15, 1.126, 6.383], [9.974, 0.565, 7.82], [9.91, 5.659, 6.79], [6.497, 2.114, 7.143], [3.069, 4.329, 10.359], [7.138, 0.727, 6.573], [8.462, 10.318, 11.678], [8.919, 4.444, 7.262], [8.658, 4.427, 8.88], [4.135, 9.626, 9.086], [7.348, 4.204, 9.821], [5.409, 9.158, 9.934], [8.732, 3.395, 14.857], [6.092, 4.233, 8.758], [1.498, 0.528, 11.703], [2.488, 2.455, 7.279], [8.942, 10.105, 8.638], [6.124, 3.7, 7.215], [1.508, 7.546, 6.5], [8.492, 1.073, 5.728], [7.428, 7.714, 10.497], [8.584, 0.184, 10.104], [9.727, 6.689, 10.807], [3.309, 4.565, 8.744], [6.03, 0.002, 5.627], [0.724, 1.404, 5.65], [5.454, 5.441, 13.693], [3.564, 2.694, 21.682], [5.314, 3.811, 21.964], [0.068, 5.221, 21.482], [5.308, 5.182, 23.432], [1.866, 9.283, 19.84], [7.188, 0.019, 19.321], [7.148, 5.385, 19.41], [7.067, 1.228, 23.073], [7.065, 10.471, 21.491], [8.698, 3.97, 19.831], [1.813, 10.432, 23.445], [5.254, 3.084, 17.734], [7.062, 7.945, 21.674], [5.335, 9.602, 19.717], [3.841, 1.863, 18.618], [10.252, 9.227, 17.68], [10.333, 6.285, 15.57], [3.441, 10.486, 19.226], [0.087, 5.297, 19.309], [1.953, 2.843, 18.013], [3.553, 5.222, 21.482], [8.566, 2.806, 18.076], [8.818, 3.81, 21.966], [8.811, 5.184, 23.433], [10.272, 3.062, 14.383], [5.3, 4.412, 19.773], [8.82, 10.432, 23.443], [5.315, 10.433, 23.446], [5.312, 9.063, 21.973], [3.4, 5.484, 19.379], [3.562, 10.47, 21.49], [3.831, 9.652, 17.469], [0.067, 2.695, 21.684], [3.558, 6.473, 23.067], [1.815, 3.812, 21.97], [0.088, 10.254, 19.318], [0.066, 10.472, 21.485], [0.061, 7.946, 21.677], [5.318, 2.375, 23.493], [1.807, 7.625, 23.497], [10.323, 6.426, 17.55], [6.834, 7.051, 18.377], [6.676, 1.772, 18.523], [3.566, 1.225, 23.073], [5.015, 2.631, 15.942], [4.136, 6.971, 18.34], [8.934, 6.484, 19.574], [1.817, 2.374, 23.5], [5.313, 7.622, 23.495], [7.075, 4.236, 17.746], [1.813, 2.221, 16.054], [7.06, 6.475, 23.062], [3.461, 4.292, 17.714], [7.057, 5.221, 21.478], [5.389, 8.266, 17.518], [8.813, 9.063, 21.97], [0.067, 1.224, 23.073], [1.51, 1.047, 18.759], [1.555, 7.489, 15.327], [8.772, 7.84, 17.99], [7.069, 2.696, 21.679], [8.808, 7.625, 23.494], [7.23, 9.46, 17.617], [1.676, 6.453, 19.422], [1.811, 9.063, 21.97], [3.56, 7.946, 21.683], [10.494, 3.584, 18.021], [1.843, 3.931, 19.827], [1.811, 5.183, 23.444], [8.816, 2.375, 23.5], [8.756, 9.185, 19.84], [0.061, 6.477, 23.067], [3.733, 5.704, 15.667], [8.462, 2.364, 16.075], [9.065, 1.107, 19.009], [3.644, 0.792, 15.594], [0.768, 4.418, 12.384], [5.808, 1.079, 10.938], [8.811, 10.328, 15.958], [8.672, 4.978, 15.261], [8.665, 7.537, 15.9], [5.586, 7.469, 15.768], [1.884, 7.973, 17.661], [4.712, 3.071, 13.678], [1.166, 4.741, 15.824], [7.07, 6.502, 14.69]]}, "structure_after_r2SCAN": {"cell_angstrom": [10.5, 10.5, 29.0], "elements": "O Si O O O Si Si Si Si O O Si O O O O Si O O O O O O Si O Si O O O O O Si O O O O Si O O Si O O Si O Si Si O O O Si Si Si Si O Si Si O Si O O O Si Si O O O O O O O O O O Hf O O O Hf Hf Hf O O O Hf O O O O Hf Hf Hf Hf O Hf Hf O O O O O Hf Hf O O O Hf Hf Hf O O O O O O O Hf O O O O O O O Hf O O Hf Hf Hf O O Hf O O O O Hf O O O O O O Hf Na O O Na In Na Na O O O Na Na O In", "tags": "10011101111111000001100011010111011110101011100001010001110100000111000122221112212121111111212211222121222122221112111221121212211122112211221211111111111111", "positions_angstrom": [[3.979, 1.179, 12.439], [4.524, 10.298, 6.163], [1.972, 4.996, 6.709], [3.375, 0.181, 10.035], [1.69, 5.092, 10.698], [1.137, 3.373, 14.844], [3.104, 3.962, 7.279], [1.693, 7.321, 13.65], [6.175, 8.435, 11.12], [0.98, 8.62, 10.461], [0.412, 6.337, 13.325], [0.851, 9.543, 11.789], [2.868, 2.705, 10.604], [7.248, 2.78, 10.697], [4.598, 0.019, 7.801], [3.506, 0.895, 5.5], [0.924, 6.164, 7.174], [7.426, 4.479, 6.556], [9.435, 8.549, 8.873], [9.596, 3.453, 11.515], [6.966, 9.616, 11.968], [1.912, 10.171, 7.105], [0.801, 6.593, 8.743], [9.848, 1.529, 6.507], [1.644, 8.793, 12.976], [8.17, 6.594, 11.355], [3.828, 8.836, 5.939], [8.35, 1.183, 12.458], [4.62, 3.964, 6.612], [2.035, 3.573, 13.525], [4.21, 4.996, 11.306], [10.478, 7.588, 9.697], [3.237, 8.404, 8.457], [7.639, 3.337, 13.398], [8.045, 6.928, 12.896], [3.06, 6.575, 13.204], [2.917, 1.193, 11.268], [7.57, 10.186, 7.756], [7.365, 5.235, 10.998], [2.565, 8.672, 6.983], [9.753, 9.526, 12.19], [9.697, 3.078, 6.914], [8.279, 2.746, 12.013], [5.153, 7.5, 11.935], [4.467, 6.106, 12.494], [2.15, 1.126, 6.383], [9.974, 0.565, 7.82], [9.91, 5.659, 6.79], [6.497, 2.114, 7.143], [3.025, 4.322, 10.339], [7.138, 0.727, 6.573], [8.439, 10.296, 11.671], [8.919, 4.444, 7.262], [8.658, 4.427, 8.88], [4.135, 9.626, 9.086], [7.343, 4.173, 9.803], [5.418, 9.196, 9.929], [8.595, 3.427, 14.724], [6.092, 4.233, 8.758], [1.418, 0.552, 11.622], [2.488, 2.455, 7.279], [8.942, 10.105, 8.638], [6.124, 3.7, 7.215], [1.508, 7.546, 6.5], [8.492, 1.073, 5.728], [7.368, 7.655, 10.409], [8.588, 0.176, 10.105], [9.682, 6.649, 10.763], [3.309, 4.565, 8.744], [6.03, 0.002, 5.627], [0.724, 1.404, 5.65], [5.355, 5.452, 13.661], [3.335, 2.776, 21.468], [5.085, 3.893, 21.749], [-0.162, 5.303, 21.267], [5.078, 5.264, 23.218], [1.637, 9.353, 19.628], [6.97, 0.09, 19.116], [6.916, 5.456, 19.192], [6.838, 1.31, 22.859], [6.835, 10.554, 21.277], [8.461, 4.044, 19.627], [1.584, 10.514, 23.231], [5.038, 3.124, 17.522], [6.832, 8.027, 21.46], [5.109, 9.663, 19.504], [3.618, 1.935, 18.437], [10.028, 9.32, 17.464], [10.178, 6.338, 15.418], [3.211, 10.558, 19.015], [-0.121, 5.364, 19.104], [1.745, 2.902, 17.814], [3.323, 5.304, 21.267], [8.344, 2.872, 17.903], [8.588, 3.892, 21.752], [8.582, 5.267, 23.219], [10.119, 3.059, 14.24], [5.08, 4.482, 19.574], [8.59, 10.514, 23.229], [5.085, 10.515, 23.232], [5.082, 9.145, 21.759], [3.194, 5.54, 19.159], [3.332, 10.552, 21.275], [3.608, 9.731, 17.264], [-0.163, 2.777, 21.47], [3.328, 6.555, 22.853], [1.585, 3.894, 21.756], [-0.132, 10.331, 19.106], [-0.163, 10.555, 21.271], [-0.169, 8.029, 21.463], [5.089, 2.457, 23.278], [1.577, 7.707, 23.282], [10.151, 6.522, 17.375], [6.624, 7.126, 18.162], [6.46, 1.846, 18.348], [3.336, 1.308, 22.859], [4.845, 2.599, 15.757], [3.932, 7.016, 18.107], [8.713, 6.54, 19.364], [1.588, 2.457, 23.286], [5.083, 7.705, 23.281], [6.848, 4.304, 17.531], [1.653, 2.242, 15.875], [6.83, 6.558, 22.848], [3.26, 4.346, 17.491], [6.828, 5.303, 21.263], [5.173, 8.358, 17.326], [8.583, 9.145, 21.755], [-0.163, 1.306, 22.859], [1.29, 1.11, 18.546], [1.472, 7.48, 15.247], [8.563, 7.914, 17.814], [6.839, 2.778, 21.465], [8.578, 7.707, 23.28], [7.013, 9.54, 17.414], [1.473, 6.505, 19.239], [1.581, 9.145, 21.756], [3.33, 8.028, 21.468], [10.271, 3.64, 17.834], [1.631, 3.995, 19.612], [1.582, 5.265, 23.229], [8.586, 2.458, 23.286], [8.537, 9.245, 19.629], [-0.169, 6.559, 22.852], [3.55, 5.814, 15.572], [8.272, 2.385, 15.914], [8.837, 1.172, 18.825], [3.471, 0.806, 15.275], [0.634, 4.503, 12.258], [5.74, 1.04, 11.006], [8.556, 10.372, 15.76], [8.546, 5.002, 15.136], [8.491, 7.591, 15.723], [5.402, 7.598, 15.568], [1.686, 8.058, 17.507], [4.578, 3.149, 13.56], [0.964, 4.762, 15.66], [6.926, 6.569, 14.598]]}, "run_times": ["melt and quench of 2 cells with the learned potential PET-MAD, 64 runs (158 atoms): 2,750 to 7,012 s each on 4 vCPUs (AMD EPYC, Intel Xeon).", "r²SCAN relaxation, 126 runs (158 atoms): 117 to 786 s each on 16 vCPUs (AMD EPYC, Intel Xeon).", "HSE06 single point, 4 runs (158 atoms): 365 to 646 s each on 16 vCPUs (AMD EPYC)."]}